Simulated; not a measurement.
{"formula": "ZrMo2O8", "space_group": "C2/c", "property": "orbital make-up of the electronic states", "method": {"name": "r²SCAN, with Löwdin's projections of the states", "program": "our DFT code", "known_error": "In our tests on 61 crystals, our DFT code and VASP agreed within 0.05 eV on a centre and 1 point on a share nine times in ten, but another choice of orbitals often changes a share by 10 to 60% of itself, and typically moves a centre by 0.1 eV, or by 0.3 for an early metal's d and 0.7 for a metal's p."}, "notes": ["Our DFT code projects the states on free atoms' orbitals, made orthogonal by Löwdin's method, and our own script averages over energy, so counts and shares are approximate.", "A shell's centre is the mean energy of the middle 80% of its filled states, over all its element's atoms, and its marks are the means around their 10% and 90% points. Its count includes its share of the bonds, so a formally empty shell has one too.", "What a shell has below the lowest energy that is counted, as in the 2s bands of N, O and F, is left out, so its count can be short.", "Energies are from the valence-band top, and states are counted down to −12 eV. A shell may have gaps between its marks, so its centre is a mean and needn't be a level. Weight in a distant band can pull a mark far out, and the centre too.", "The shares of the highest filled and the lowest empty state are means over any states that are degenerate with them. Those within 0.3 eV can differ, since a flatter band nearby can outweigh that state.", "The rest of the states lies in shells that aren't named, such as most elements' outer s, or in no orbital, as between the atoms. Most metals' empty p shells aren't projected on, so their neighbours' counts and shares take in part of that weight.", "The remaining notes are on the crystal's structure and ground state.", "In a wide-gap oxide of Ti, V, Nb, Ta, Mo or W, the gap in r²SCAN is typically 0 to 15% below the measured edge of absorption, by our tests."], "values": {"filled_shells": {"Zr 4d": {"electrons_per_atom": 1.6, "centre_eV": -3.16, "lower_mark_eV": -5.1, "upper_mark_eV": -1.0}, "Mo 4d": {"electrons_per_atom": 3.3, "centre_eV": -3.79, "lower_mark_eV": -5.1, "upper_mark_eV": -2.0}, "O 2p": {"electrons_per_atom": 4.7, "centre_eV": -2.14, "lower_mark_eV": -4.6, "upper_mark_eV": -0.4}}, "shares_within_0.3_eV_of_the_valence_band_top_percent": {"O 2p": 96, "Mo 4d": 1, "Zr 4d": 1, "the rest": 2}, "shares_within_0.3_eV_of_the_conduction_band_bottom_percent": {"Mo 4d": 59, "O 2p": 26, "Zr 4d": 10, "the rest": 5}, "shares_of_the_highest_filled_state_percent": {"O 2p": 98, "the rest": 1}, "shares_of_the_lowest_empty_state_percent": {"Mo 4d": 59, "O 2p": 23, "Zr 4d": 13, "the rest": 5}}, "structure": {"cell": {"a": 11.483, "b": 7.919, "c": 7.48, "beta": 122.29}, "sites": [["Zr", "4e", 0, 0.0198, 0.25], ["Mo", "8f", 0.2172, 0.2782, 0.7584], ["O", "8f", 0.0939, 0.1134, 0.5805], ["O", "8f", 0.1324, 0.4619, 0.6655], ["O", "8f", 0.1465, 0.2036, 0.2871], ["O", "8f", 0.1536, 0.1646, 0.9384]], "relaxed_in": "r²SCAN", "starting_structure": "a measured one from the Crystallography Open Database"}, "ground_state": {"method": "r²SCAN", "program": "our DFT code", "energy_above_hull_meV_per_atom": 0, "magnetic_order": "none"}, "run_times": {"this_property": ["Our DFT code, r²SCAN single point with density of states (22 atoms, 4×4×4 k-mesh, 9×9×9 k-mesh for the density of states): 47 s on 16 vCPUs (AMD EPYC)."]}}